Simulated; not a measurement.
{"formula": "BaV2O5(SeO3)", "space_group": "Pnma", "property": "refractive index and optical absorption", "method": {"name": "r²SCAN by independent particles, moved to HSE06's gap, without excitons, local fields, phonons or spin–orbit coupling", "program": "dft", "known_error": "In our tests on 54 crystals with direct gaps over 1.2 eV, it missed the refractive index measured below the gap by 3% on average, while Abbe numbers were about a quarter too high, and absorption near the edge was often only half the measured."}, "notes": ["The onsets share the error of HSE06's gap. In our tests on 25 oxides of early transition metals to which it gave 2 to 4 eV, HSE06 missed the measured gap, mostly an edge of absorption, by 0.4 eV on average, and was usually too wide.", "The remaining notes are on the crystal's structure and ground state.", "In our tests on thirteen oxides of pentavalent V, the gap in r²SCAN was from 13% narrower than the measured one to 30% wider, and more often wider."], "structure": {"cell": {"a": 14.051, "b": 5.366, "c": 9.02}, "sites": [["Ba", "4c", 0.0784, 0.25, 0.199], ["V", "4c", 0.2868, 0.25, 0.4404], ["V", "4c", 0.3391, 0.25, 0.0313], ["Se", "4c", 0.1021, 0.25, 0.7798], ["O", "4c", 0.2754, 0.25, 0.1878], ["O", "4c", 0.3043, 0.25, 0.614], ["O", "4c", 0.451, 0.25, 0.079], ["O", "4c", 0.4851, 0.25, 0.7373], ["O", "8d", 0.112, 0.0041, 0.9061], ["O", "8d", 0.1932, 0.0133, 0.4226]], "relaxed_in": "r²SCAN", "starting_structure": "a measured one from the Crystallography Open Database"}, "values": {"refractive_index_at_long_wavelengths": 2.09, "electronic_permittivity": 4.37, "refractive_index_at_589_nm": 2.18, "refractive_index_at_589_nm_by_polarisation": {"along a": 2.2, "along b": 2.21, "along c": 2.11}, "birefringence_at_long_wavelengths": 0.061, "birefringence_at_589_nm": 0.098, "abbe_number": 16, "onset_of_direct_absorption_at_1_per_μm_eV": 3.38, "onset_above_band_gap_eV": 0.13, "onset_of_direct_absorption_at_10_per_μm_eV": 3.72, "direct_absorption_at_589_nm_per_μm": 0, "efficiency_of_an_ideal_solar_cell_0.5_μm_thick_by_direct_absorption_percent": 1.8}, "ground_state": {"method": "r²SCAN", "program": "dft", "energy_above_hull_meV_per_atom": 0, "magnetic_order": "none"}, "notes_on_the_results": {"notes": ["Every transition is moved up by 1.12 eV, which makes the least direct gap 3.32 eV, as in HSE06. The band gap in HSE06 is 3.25 eV, and without phonons nothing is absorbed between the two.", "The transition across r²SCAN's least direct gap, at Γ, is forbidden or nearly so: its Kane energy 2|p|²/m is under 0.01 eV. The first transition at that point whose mean Kane energy is 1 eV or more lies 0.50 eV higher.", "The polarisations' onsets lie close together: their spread, from where one reaches 1 per μm to where all do, is 0.06 eV.", "Up to 10 eV, the mean ε₂, smoothed, has peaks of 2.3 at 3.8 eV, 4.3 at 5.9 eV, 4.6 at 6.4 eV and 5.1 at 7.8 eV."]}, "run_times": {"this_property": ["HSE06 single point with band energies (48 atoms, 20 k-points, bands at 6 k-points): 68 s on 32 vCPUs (AMD EPYC).", "r²SCAN single point with independent-particle optics, 2 runs (48 atoms, 30 k-points): 50 s (1 k-point for the optics, 128 empty bands) and 16 min (204 empty bands) on 16 vCPUs (Intel Xeon).", "Together these used 5.2 vCPU-hours."]}}